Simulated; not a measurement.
{"formula": "Ca7CoN6", "space_group": "Pbcn", "property": "band gap", "method": {"name": "HSE06, without phonons or spin–orbit coupling", "program": "dft", "known_error": "In our tests on 44 magnetic insulators of 3d metals, HSE06 missed the measured gap, mostly an edge of absorption, by 0.7 eV on average, and was usually too wide."}, "notes": ["HSE06 can open a false gap in a magnetic chalcogenide, pnictide or intermetallic compound of V, Cr, Fe, Co or Ni that is really a metal, or make a real gap far too wide: in one of our tests three times the measured one.", "The remaining notes are on the crystal's structure and ground state.", "r²SCAN can choose the wrong magnetic order, or give one to a crystal that really has none."], "values": {"band_gap_eV": 2.0, "gap_type": "direct", "valence_top_at": "Γ", "conduction_bottom_at": "Γ", "least_direct_gap_eV": 2.0}, "structure": {"cell": {"a": 10.787, "b": 6.153, "c": 12.994}, "sites": [["Ca", "4c", 0, 0.0643, 0.25], ["Ca", "8d", 0.039, 0.2298, 0.5262], ["Ca", "8d", 0.1997, 0.3975, 0.1189], ["Ca", "8d", 0.2284, 0.3581, 0.8739], ["Co", "4c", 0, 0.5721, 0.25], ["N", "8d", 0.0482, 0.3923, 0.3602], ["N", "8d", 0.1342, 0.2473, 0.7095], ["N", "8d", 0.1663, 0.0962, 0.9963]], "relaxed_in": "r²SCAN", "starting_structure": "a calculated one from the Materials Project"}, "ground_state": {"method": "r²SCAN", "program": "dft", "energy_above_hull_meV_per_atom": 74, "band_gap_eV": 0.67, "magnetic_order": "antiferromagnetic"}, "run_times": {"this_property": ["HSE06 single point with band energies (56 atoms, 8 k-points, bands at 5 k-points, spin-polarised): 2.4 min on 32 vCPUs (Intel Xeon)."]}}